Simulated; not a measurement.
{"material": "amorphous B₆₀C₁₇N₁₅H₈ at 2.468 g/cm³", "nominal_atomic_percent": {"B": 60.0, "C": 17.0, "H": 8.0, "N": 15.0}, "how_its_cells_were_made": "Learned potentials (NEPs) cooled 6 melts of about 106 atoms (starting temperature 3700 to 4000 K) at 8.4 to 130 K/ps, at the stated density. Of several coolings of each, the amorphous one of lowest energy was annealed by the learned potential PET-MAD. The amorphous ones were 6 from NEP89. VASP, in r²SCAN+rVV10 without spin, then relaxed each glass's atoms at 0 K. Springs hindered gas molecules from forming while it was hot. The density is an input. So fast a quench leaves far more dangling bonds than a real film has, and the composition may really crystallise or unmix.", "cell": "Number 4 of 6. One cell's values scatter about the glass's.", "atoms_in_the_cell": {"B": 63, "C": 18, "H": 9, "N": 16}, "structure": {"method": "A learned potential's quench, last relaxed in r²SCAN+rVV10 by our DFT code.", "cubic_cell_side_angstrom": 9.128, "positions_angstrom": {"B": [[1.19, 8.48, 4.24], [9.01, 5.34, 3.03], [7.21, 9.0, 8.39], [0.7, 3.34, 8.56], [1.79, 5.84, 5.58], [8.95, 3.86, 6.05], [9.07, 5.52, 5.97], [8.69, 1.19, 6.77], [4.92, 7.87, 4.91], [6.08, 8.74, 6.83], [8.18, 8.72, 3.8], [4.8, 0.63, 1.19], [3.84, 4.62, 6.04], [4.85, 0.73, 6.38], [2.93, 4.82, 4.5], [1.79, 6.12, 3.62], [8.18, 5.03, 4.61], [6.99, 3.4, 8.1], [8.5, 0.58, 1.51], [1.33, 1.38, 6.19], [7.22, 2.4, 0.46], [1.45, 8.1, 0.37], [9.08, 1.81, 8.34], [7.56, 4.83, 1.08], [8.03, 7.17, 1.36], [5.88, 5.82, 3.65], [6.69, 6.37, 5.93], [8.31, 7.86, 6.09], [1.62, 1.27, 2.21], [1.4, 3.07, 6.17], [5.53, 3.19, 7.26], [4.96, 2.3, 1.18], [8.36, 1.49, 4.07], [6.01, 4.77, 7.81], [2.17, 0.36, 5.24], [3.88, 0.21, 5.09], [2.86, 8.0, 4.82], [5.36, 0.47, 8.14], [2.54, 7.69, 1.95], [1.75, 2.09, 7.8], [0.65, 0.83, 3.69], [8.29, 2.88, 7.27], [6.05, 3.68, 2.45], [4.02, 5.41, 1.97], [4.45, 1.88, 7.63], [6.53, 0.94, 5.74], [5.88, 1.0, 3.24], [1.92, 3.78, 2.81], [4.17, 6.96, 6.85], [0.27, 6.27, 4.45], [3.86, 2.46, 2.36], [4.21, 7.52, 0.24], [9.05, 2.29, 5.46], [7.53, 6.34, 8.14], [4.07, 5.27, 8.49], [1.2, 4.72, 6.82], [8.8, 3.05, 2.29], [0.92, 0.61, 7.63], [2.05, 5.51, 0.31], [5.7, 2.22, 8.77], [3.61, 3.16, 0.46], [4.91, 7.77, 2.55], [3.1, 0.69, 0.21]], "C": [[0.05, 1.6, 2.41], [1.08, 4.89, 8.38], [8.09, 6.48, 6.73], [5.55, 2.2, 6.06], [7.27, 7.53, 9.09], [7.02, 0.66, 4.23], [7.05, 4.95, 8.79], [5.34, 2.42, 2.84], [2.41, 4.22, 5.8], [2.81, 5.04, 3.04], [7.66, 9.11, 6.76], [5.54, 7.37, 6.24], [3.44, 4.7, 0.62], [8.12, 8.42, 2.24], [3.13, 2.05, 8.53], [2.18, 0.08, 1.31], [4.69, 4.58, 7.22], [2.76, 7.01, 6.07]], "H": [[0.52, 7.66, 7.73], [7.05, 8.6, 2.03], [0.57, 3.07, 0.61], [4.3, 5.06, 4.93], [6.28, 7.28, 0.39], [2.22, 7.53, 6.88], [0.17, 5.48, 8.51], [5.06, 2.61, 5.18], [3.93, 1.01, 4.2]], "N": [[1.74, 6.82, 0.95], [0.53, 4.04, 2.77], [4.37, 8.97, 0.0], [4.08, 6.69, 8.28], [4.07, 7.05, 1.63], [7.48, 3.41, 1.63], [2.19, 7.56, 3.47], [9.01, 7.76, 4.75], [5.27, 7.14, 3.75], [8.23, 5.83, 1.82], [8.01, 1.1, 0.21], [1.0, 8.41, 8.2], [5.49, 5.02, 2.53], [2.47, 2.45, 2.56], [5.28, 0.0, 2.33], [6.78, 5.52, 4.76]]}}, "density": {"method": "It's an input.", "g_per_cm3": 2.47}, "pressure": {"method": "The static pressure at that density, in r²SCAN+rVV10 by our DFT code.", "known_error": "It was within 1.5 GPa of VASP's in 19 films. It depends on the quench, and isn't a prediction of a deposited film's stress.", "gpa": 7.7}, "thermal_conductivity": {"method": "Calculated by the harmonic theory of Allen and Feldman, in r²SCAN+rVV10 without spin, by our plane-wave PAW DFT code. That relaxed the cell's atoms again at its volume, to 0.003 eV/Å, and found its force constants by perturbation theory, at 500 eV and the k-point (¼, ¼, ¼). They were interpolated to 4×4×4 wavevectors, with the long-ranged forces of the Born charges. A mode's diffusivity sums its couplings to the others by the heat flux, and we gave that sum's delta function a Gaussian's standard deviation of 2.3 meV, which is four spacings of the lower half of the modes. The modes have Bose–Einstein statistics, and the structure is frozen at every temperature. Anharmonicity, the long free paths of sound waves, any electrons' heat and a film's interfaces are left out.", "known_error": "It failed its check, and can read far too low. For 17 films of silicon nitride, silicon and carbon at room temperature, it gave a median 0.7 of the measured value, and 0.4 to 1.0 for eight in ten. It told them apart no better than one constant does. Hydrogenated silicon came out at a third of the measured value, and a bulk diamond-like carbon at under a tenth. Three carbon films read 0.8 to 1.5 at room temperature, and 0.4 to 0.9 at 100 K.", "cautions": ["Some of these results are doubtful; see the notes after them."], "at_300_k_w_per_m_k": 1.68, "along_x_y_and_z_at_300_k_w_per_m_k": [1.4, 2.0, 1.64], "by_temperature_w_per_m_k": {"100 K": 0.436, "150 K": 0.796, "200 K": 1.14, "250 K": 1.44, "300 K": 1.68, "400 K": 2.03, "500 K": 2.26, "600 K": 2.41}, "notes_on_the_results": {"cautions": ["In this cell, halving or doubling the Gaussian changes the value at 100 K by 29%."]}}, "dielectric_response": {"method": "Perturbation theory in r²SCAN+rVV10 by our DFT code, on a shifted 2×2×2 mesh, with the ions' part from the harmonic modes at Γ. One soft mode can dominate that part in a cell.", "known_error": "These weren't checked against measurements, and defect levels in a quenched cell's gap can inflate them. In 16 cells the electronic constant was a median 7% above that of a method in VASP, and the static one 11%.", "electronic_dielectric_constant": 8.2, "static_dielectric_constant": 11.6, "mean_born_charges_e": {"B": 1.16, "C": -1.9, "H": -0.07, "N": -2.37}}, "run_times": ["r²SCAN+rVV10 relaxation, perturbation theory with a field and Allen–Feldman sums in our DFT code (106 atoms): 429 s on 16 vCPUs (AMD EPYC)."]}